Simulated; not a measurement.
{"formula": "BaSrPbBr6", "space_group": "P-31c", "property": "orbital make-up of the electronic states", "method": {"name": "r²SCAN+rVV10, with Löwdin's projections of the states", "program": "our DFT code", "known_error": "In our tests on 61 crystals, our DFT code and VASP agreed within 0.05 eV on a centre and 1 point on a share nine times in ten, but another choice of orbitals often changes a share by 10 to 60% of itself, and typically moves a centre by 0.1 eV, or by 0.3 for an early metal's d and 0.7 for a metal's p."}, "notes": ["Our DFT code projects the states on free atoms' orbitals, made orthogonal by Löwdin's method, and our own script averages over energy, so counts and shares are approximate.", "A shell's centre is the mean energy of the middle 80% of its filled states, over all its element's atoms, and its marks are the means around their 10% and 90% points. Its count includes its share of the bonds, so a formally empty shell has one too.", "Energies are from the valence-band top, and states are counted down to −17 eV. A shell may have gaps between its marks, so its centre is a mean and needn't be a level. Weight in a distant band can pull a mark far out, and the centre too.", "The shares of the highest filled and the lowest empty state are means over any states that are degenerate with them. Those within 0.3 eV can differ, since a flatter band nearby can outweigh that state.", "The rest of the states lies in shells that aren't named, such as most elements' outer s, or in no orbital, as between the atoms. Most metals' empty p shells aren't projected on, so their neighbours' counts and shares take in part of that weight.", "The empty d shells of Ba and Sr are projected on for the shares, and not for the counts.", "The d shells of Ba and Sr are wide enough to take in part of the neighbours' states, so their weight in the filled states can be too high.", "These states are calculated without spin–orbit coupling, which would split Ba 5p, Br 4p and Pb 6p.", "The remaining notes are on the crystal's structure and ground state.", "Without spin–orbit coupling, the gap in r²SCAN+rVV10 of a halide of Tl or Pb is typically about 10% too narrow.", "With spin–orbit coupling a gap in r²SCAN+rVV10 is usually too narrow, so it needn't be nearer the real one than the gap without."], "structure": {"cell": {"a": 7.737, "c": 13.553}, "sites": [["Ba", "2b", 0, 0, 0], ["Sr", "2c", "1/3", "2/3", 0.25], ["Pb", "2d", "2/3", "1/3", 0.25], ["Br", "12i", 0.0012, 0.3531, 0.6253]], "relaxed_in": "r²SCAN+rVV10", "starting_structure": "a calculated one from the Alexandria database"}, "values": {"filled_shells": {"Ba 5p": {"electrons_per_atom": 6.0, "centre_eV": -11.45, "lower_mark_eV": -12.1, "upper_mark_eV": -11.4}, "Pb 6s": {"electrons_per_atom": 2.0, "centre_eV": -6.02, "lower_mark_eV": -7.3, "upper_mark_eV": -0.1}, "Pb 6p": {"electrons_per_atom": 1.4, "centre_eV": null, "lower_mark_eV": null, "upper_mark_eV": -1.8}, "Br 4p": {"electrons_per_atom": 5.7, "centre_eV": -1.28, "lower_mark_eV": -2.3, "upper_mark_eV": -0.5}}, "shares_within_0.3_eV_of_the_valence_band_top_percent": {"Br 4p": 78, "Pb 6s": 17, "Sr 4d": 2, "Ba 5d": 2, "the rest": 1}, "shares_within_0.3_eV_of_the_conduction_band_bottom_percent": {"Pb 6p": 60, "Ba 5d": 14, "Br 4p": 11, "Sr 4d": 1, "the rest": 14}, "shares_of_the_highest_filled_state_percent": {"Br 4p": 79, "Pb 6s": 17, "Sr 4d": 2, "the rest": 1}, "shares_of_the_lowest_empty_state_percent": {"Pb 6p": 57, "Ba 5d": 19, "Br 4p": 10, "the rest": 15}}, "ground_state": {"method": "r²SCAN+rVV10", "program": "our DFT code", "energy_above_hull_meV_per_atom": 79, "magnetic_order": "none"}, "notes_on_the_results": {"notes": ["Part of Pb 6p lies far down, among the s bands, which pull its lower mark down to −13.5 eV, and can pull its centre too, which comes out at −3.50 eV, so neither is given as a value.", "The highest energy at which Ba 5p holds most of the states is −11.40 eV, and the next band begins 4.65 eV above that."]}, "run_times": {"this_property": ["Our DFT code, r²SCAN+rVV10 single point with density of states, 2 runs (18 atoms, 48 k-points, 324-point k-mesh for the density of states): 23 to 48 s each on 16 vCPUs.", "Of these, the runs added for the analysis of the shells (methods run: r²SCAN+rVV10) used 13 vCPU-minutes.", "Of these, the runs added for the analysis of the band edges (methods run: r²SCAN+rVV10) used 6.1 vCPU-minutes.", "A calculation may also rest on runs that weren't added for it."]}}